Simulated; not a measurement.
{"formula": "Ce3BiO4Cl4", "space_group": "Pmm2", "property": "Bader charges", "method": {"name": "r²SCAN+U (U = 1 eV on Ce), with Bader's analysis of the density", "program": "our DFT code", "known_error": "In our tests on over 100 crystals, our DFT code's and VASP's mean charges of an element differed by 0.01 e in the median, and by about 0.3 e at most, in perchlorates, where our DFT code's match a calculation with all the electrons."}, "notes": ["A Bader charge is not an oxidation state: in a salt it's usually smaller, and in an alloy it also counts how the atoms share the space.", "Our own script averages the atoms' charges, and gives any maximum of the density on a bond between two like atoms of a non-metal or metalloid to those atoms.", "The values leave out spin–orbit coupling.", "The remaining notes are on the crystal's structure and ground state.", "In our tests on UO₂, CeO₂ and CeF₃, the gap in r²SCAN+U was about 1 to 3 eV too narrow (against the measured gaps in Chen and Kaltsoyannis, J. Phys. Chem. C 126, 11426, 2022; Lukens et al., Chemical Science, 2023; and Itoh et al., Journal of Luminescence, 2009).", "With spin–orbit coupling a gap in r²SCAN+U is usually too narrow, so it needn't be nearer the real one than the gap without.", "r²SCAN+U can choose the wrong magnetic order, or give one to a crystal that really has none."], "caution": "The crystal's structure or ground state is in some doubt; see the notes after the results.", "structure": {"cell": {"a": 4.022, "b": 8.081, "c": 7.061}, "sites": [["Ce", "1a", 0, 0, 0], ["Ce", "2h", 0.5, 0.2482, 0.3567], ["Bi", "1b", 0, 0.5, 0.0224], ["O", "1c", 0.5, 0, 0.1813], ["O", "1d", 0.5, 0.5, 0.1765], ["O", "2g", 0, 0.2572, 0.1771], ["Cl", "1a", 0, 0, 0.5337], ["Cl", "1b", 0, 0.5, 0.5338], ["Cl", "2h", 0.5, 0.2355, 0.8064]], "relaxed_in": "r²SCAN+U (U = 1 eV on Ce)", "starting_structure": "a calculated one, made by putting other elements into a structure from the Materials Project or the Crystallography Open Database and relaxing it with the learned potential PET-OMat"}, "values": {"mean_charges_e": {"Ce": 2.13, "Bi": 1.93, "O": -1.31, "Cl": -0.77}, "mean_basin_volumes_Å3": {"Ce": 18.1, "Bi": 19.3, "O": 12.5, "Cl": 26.5}}, "ground_state": {"method": "r²SCAN+U", "program": "our DFT code", "energy_above_hull_meV_per_atom": 0, "magnetic_order": "ferromagnetic", "kind_of_order_is_decided_in_this_method": false}, "notes_on_the_results": {"notes": ["The remaining notes are on the crystal's structure and ground state.", "The magnetic order is undecided, since the lowest states are too close to rank with confidence.", "The gap depends on the order: in r²SCAN+U and on the same k-points, another state, with opposed spins and no net moment, has a gap that is 0.10 eV wider."]}, "run_times": {"this_property": ["Our DFT code, r²SCAN+U single point with Bader charges (12 atoms, 200 k-points, spin-polarised): 61 s on 16 vCPUs (AMD EPYC)."]}}